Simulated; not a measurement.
{"formula": "Ba2Pt4AuGe3", "space_group": "P-4m2", "property": "orbital make-up of the electronic states", "method": {"name": "r²SCAN, with Löwdin's projections of the states", "program": "our DFT code", "known_error": "In our tests on 61 crystals, our DFT code and VASP agreed within 0.05 eV on a centre and 1 point on a share nine times in ten, but another choice of orbitals often changes a share by 10 to 60% of itself, and typically moves a centre by 0.1 eV, or by 0.3 for an early metal's d and 0.7 for a metal's p."}, "notes": ["Our DFT code projects the states on free atoms' orbitals, made orthogonal by Löwdin's method, and our own script averages over energy, so counts and shares are approximate.", "A shell's centre is the mean energy of the middle 80% of its filled states, over all its element's atoms, and its marks are the means around their 10% and 90% points. Its count includes its share of the bonds, so a formally empty shell has one too.", "Energies are from the Fermi level, and states are counted down to −12 eV, or −17 for Ba 5p, Ge 4s and Ge 4p. A shell may have gaps between its marks, so its centre is a mean and needn't be a level. Weight in a distant band can pull a mark far out, and the centre too.", "Densities of states are of both spins, and are converged to about 5%, except beside narrow peaks and in dips. Those at the Fermi level are averaged over about 0.1 eV, so beside a steep edge they take in its tail.", "The rest of the states lies in shells that aren't named, such as most elements' outer s, or in no orbital, as between the atoms. Most metals' empty p shells aren't projected on, so their neighbours' counts and shares take in part of that weight.", "The empty d shell of Ba is projected on for the shares, and not for the counts.", "The d shell of Ba is wide enough to take in part of the neighbours' states, so its weight at the Fermi level can be too high.", "These states are calculated without spin–orbit coupling, which would split Au 5d, Ba 5p and Pt 5d."], "structure": {"cell": {"a": 4.583, "c": 10.156}, "sites": [["Ba", "2g", 0, 0.5, 0.254], ["Pt", "1a", 0, 0, 0], ["Pt", "1b", 0.5, 0.5, 0], ["Pt", "2g", 0, 0.5, 0.6414], ["Au", "1c", 0.5, 0.5, 0.5], ["Ge", "1d", 0, 0, 0.5], ["Ge", "2g", 0, 0.5, 0.8866]], "relaxed_in": "r²SCAN", "starting_structure": "a calculated one from the Alexandria database"}, "values": {"filled_shells": {"Ba 5p": {"electrons_per_atom": 6.0, "centre_eV": -13.18, "lower_mark_eV": -13.4, "upper_mark_eV": -11.6}, "Pt 5d": {"electrons_per_atom": 9.1, "centre_eV": -3.27, "lower_mark_eV": -5.1, "upper_mark_eV": -1.5}, "Au 5d": {"electrons_per_atom": 9.7, "centre_eV": -4.33, "lower_mark_eV": -5.4, "upper_mark_eV": -1.9}, "Ge 4s": {"electrons_per_atom": 1.6, "centre_eV": -8.8, "lower_mark_eV": -10.4, "upper_mark_eV": -2.4}, "Ge 4p": {"electrons_per_atom": 3.0, "centre_eV": -3.57, "lower_mark_eV": -6.3, "upper_mark_eV": -0.5}}, "states_at_the_fermi_level_per_eV_per_atom": 0.48, "mean_states_per_eV_per_atom_in_ranges_from_the_fermi_level": {"−1.5 to 0 eV": 0.52, "−0.3 to 0 eV": 0.45, "0 to 0.3 eV": 0.49, "0 to 1.5 eV": 0.41}, "shares_at_the_fermi_level_percent": {"Ge 4p": 36, "Pt 5d": 27, "Ba 5d": 18, "Ge 4s": 3, "Au 5d": 3, "the rest": 12}, "states_at_the_fermi_level_per_eV_per_atom_of_its_element": {"Ba 5d": 0.44, "Pt 5d": 0.33, "Au 5d": 0.13, "Ge 4s": 0.055, "Ge 4p": 0.59}}, "ground_state": {"method": "r²SCAN", "program": "our DFT code", "energy_above_hull_meV_per_atom": 77, "magnetic_order": "none"}, "notes_on_the_results": {"notes": ["Within 1.5 eV of the Fermi level the density of states, per eV and atom and averaged over about 0.1 eV, is highest (0.80) at −1.30 eV. Within 1.5 eV of the Fermi level it is lowest (0.31) at +1.40 eV."]}, "run_times": {"this_property": ["Our DFT code, r²SCAN single point with density of states, 2 runs (10 atoms, 256 k-points, 1,372-point k-mesh for the density of states): 31 to 36 s each on 16 vCPUs (AMD EPYC).", "Of these, the runs added for the analysis of the shells (methods run: r²SCAN) used 9.6 vCPU-minutes.", "Of these, the runs added for the analysis of the Fermi level (methods run: r²SCAN) used 8.3 vCPU-minutes.", "A calculation may also rest on runs that weren't added for it."]}}